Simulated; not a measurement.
{"series": "Loss of MeCp from Ir(MeCp)Z (Z neutral) as a radical, in the gas", "what_changes": "the ligand Z, which stays", "about": "These values are gathered from the members' own records, and the series may have further members that aren't given here. A pair of members is compared in the methods that have both. The methods disagree on it if two put it in opposite orders, each by more than any stated margin, and it's otherwise too close to tell if one is within that margin. Signs are counted likewise. A percentage is null where the mean size is within the margin. Agreement between methods doesn't show that they're right.", "quantities": [{"quantity": "the reaction's enthalpy at 298 K, in kJ/mol", "methods_and_checks": ["Single points, in Gaussian bases, on PBE0-D3(BJ) structures, with shared vibrational and spin–orbit terms. CCSD(T) is in a triple-zeta basis, with MP2's correction to quadruple zeta. A member may never have been made. The check that follows covers only the members that are marked as within it. On 30 measured transition metals' bond enthalpies (nearly all to F, Cl or methyl, and none of them to Zr or Hf), ωB97M-V is off by a mean of 18 kJ/mol (4.8%), and passes the marks that were set beforehand."], "members": [{"member": "Ir(MeCp)(cod) (Z = cod, 1,5-cyclooctadiene)", "note": "The reaction energy by ωB97M(2) lies 35 kJ/mol outside the range of ωB97M-V, PBE0-D3(BJ) and r²SCAN-D4. Either side may be wrong, as where one determinant describes a species badly.", "ωB97M-V": 476.9, "PBE0-D3(BJ)": 461.8, "r²SCAN-D4": 444.4, "ωB97M(2)": 512.2, "CCSD(T)": 481.8}, {"member": "Ir(MeCp)(chd) (Z = chd, 1,3-cyclohexadiene)", "ωB97M-V": 528.4, "PBE0-D3(BJ)": 514.8, "r²SCAN-D4": 489.1, "ωB97M(2)": 556.4, "CCSD(T)": 524.6}, {"member": "Ir(MeCp)(C4H6) (Z = C4H6, butadiene)", "ωB97M-V": 527.3, "PBE0-D3(BJ)": 515.0, "r²SCAN-D4": 490.4, "ωB97M(2)": 560.8, "CCSD(T)": 528.8}], "agreement": {"margin": 4.0, "all methods": {"on_each_member's_sign": {"agree": 3, "disagree": 0}, "on_each_pair's_order": {"agree": 2, "disagree": 0, "too_close_to_tell": 1}}, "PBE0-D3(BJ) against ωB97M-V": {"on_each_member's_sign": {"agree": 3, "disagree": 0}, "on_each_pair's_order": {"agree": 2, "disagree": 0, "too_close_to_tell": 1}, "mean_difference": -13.7, "mean_absolute_difference_as_percent_of_the_mean_size": 2.7, "mean_absolute_difference_in_changes_between_members_as_percent_of_their_mean_size": 5.4}, "r²SCAN-D4 against ωB97M-V": {"on_each_member's_sign": {"agree": 3, "disagree": 0}, "on_each_pair's_order": {"agree": 2, "disagree": 0, "too_close_to_tell": 1}, "mean_difference": -36.2, "mean_absolute_difference_as_percent_of_the_mean_size": 7.1, "mean_absolute_difference_in_changes_between_members_as_percent_of_their_mean_size": 13.2}, "ωB97M(2) against ωB97M-V": {"on_each_member's_sign": {"agree": 3, "disagree": 0}, "on_each_pair's_order": {"agree": 2, "disagree": 0, "too_close_to_tell": 1}, "mean_difference": 32.3, "mean_absolute_difference_as_percent_of_the_mean_size": 6.3, "mean_absolute_difference_in_changes_between_members_as_percent_of_their_mean_size": 14.2}, "CCSD(T) against ωB97M-V": {"on_each_member's_sign": {"agree": 3, "disagree": 0}, "on_each_pair's_order": {"agree": 2, "disagree": 0, "too_close_to_tell": 1}, "mean_difference": 0.867, "mean_absolute_difference_as_percent_of_the_mean_size": 0.7, "mean_absolute_difference_in_changes_between_members_as_percent_of_their_mean_size": 16.9}}}]}